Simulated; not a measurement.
{"formula": "Sm2Mn3Sb4S12", "space_group": "P-1", "property": "each d shell's own U and V, and the gap and moments with them", "method": {"name": "linear response for U and V, starting from the crystal as relaxed in r²SCAN", "program": "dft", "settings": {"element": "Mn"}, "run_in": "PBEsol+U+V", "as_run": ["The DFT code calculated U and V by linear response in PBEsol, in the ground state's magnetic order and with no atom moved, and repeated that until they were self-consistent."], "by_quantity": ["band gap, spin moment of Mn: PBEsol with its own U and V"], "in_general": "U, the repulsion within a d shell, and V, that with the ligands' p shells, come from their occupations' response to shifted levels, self-consistently in PBEsol, on the ground state's structure and magnetic order. A U belongs to its functional and orbitals, here the 2+ ions'. Gaps missed measured ones by 0.7 eV on average. A 3d oxide's valence top can be falsely O p, as in LiCoO₂. The DFT code calculates the states, their responses and each U and V. Our own scripts take means, gaps and orbitals' shares from its outputs, and the middle of any V that it gives only as a range.", "caveats": ["U and V are calculated, but the orbitals on which they act were chosen here partly for giving gaps nearer to some measured ones, perhaps including this crystal's.", "Our PAW files hold the 4f electrons of Sm in the core, as those of a trivalent ion, so its 4f moments and levels are left out unless a method treats that shell by name."]}, "notes": ["The DFT code calculated U and V by linear response in PBEsol, in the ground state's magnetic order and with no atom moved, and repeated that until they were self-consistent."], "structure": {"cell": {"a": 3.877, "b": 10.202, "c": 12.133, "alpha": 93.6, "beta": 98.51, "gamma": 100.7}, "sites": [["Sm", "2i", 0.1135, 0.3455, 0.8622], ["Mn", "1a", 0, 0, 0], ["Mn", "2i", 0.2229, 0.9937, 0.3822], ["Sb", "2i", 0.2829, 0.7349, 0.8201], ["Sb", "2i", 0.493, 0.3351, 0.5523], ["S", "2i", 0.0832, 0.4712, 0.6526], ["S", "2i", 0.1373, 0.0857, 0.1964], ["S", "2i", 0.187, 0.862, 0.544], ["S", "2i", 0.2677, 0.443, 0.1018], ["S", "2i", 0.4174, 0.8187, 0.024], ["S", "2i", 0.478, 0.1967, 0.7123]], "relaxed_in": "r²SCAN", "starting_structure": "a measured one from the Crystallography Open Database"}, "values": {"mean_U_by_linear_response_in_eV": 6.22, "mean_V_to_the_ligands_by_linear_response_in_eV": 0.43, "band_gap_by_PBEsol+U+V_in_eV": 1.11, "largest_moment_of_an_atom_by_PBEsol+U+V_in_μB": 4.38, "d_share_of_the_valence-band_top_by_PBEsol+U+V_in_%": 4}, "notes_on_the_results": {"notes": ["U: Mn1 6.21 and Mn2 6.23 eV. V: Mn–S 0.51 eV at 2.43 Å and 0.25 eV at 3.05 Å, with 0.35 to 0.58 eV at lengths between.", "Raising the d levels of one Mn atom drives electrons out of its shell at 0.0699 per eV with the potential held, and at 0.0493 once the other electrons have responded, on average over the Mn atoms. U is roughly the difference of those two rates' reciprocals.", "Occupations of the natural d orbitals, out of 1: Mn1, 5.18 electrons, majority 0.99 × 5 and minority 0.11, 0.06, 0.02 × 3; Mn2, 5.19 electrons, majority 0.99 × 5 and minority 0.10, 0.07, 0.02 × 3.", "Band gap: U and V give 1.11 eV, the same U alone gives 1.11 eV, and plain PBEsol gives 0.75 eV.", "Moments within atomic spheres, with U and V, with the same U alone and with neither, in turn: Mn1 4.38, 4.40 and 4.06; Mn2 4.38, 4.40 and 4.02 μB.", "Within 0.3 eV of the k-mesh's band edges, the valence band is 73% S p, 6% Sb p, 4% Mn d and 17% other orbitals, and the conduction band 39% Sb p, 18% S p and 42% other orbitals. Here d is counted on the 2+ ions' orbitals, and the other orbitals are all the rest, such as s bands and the other cations' empty shells."]}, "run_times": {"this_calculation": ["PBEsol+U+V self-consistent Hubbard parameters by DFPT with ground states and bands (42 atoms, 2 k-points, 4-point q-mesh, spin-polarised): 23 min on 60 vCPUs (AMD EPYC)."]}}